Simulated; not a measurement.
{"formula": "Tm3GaO6", "space_group": "Cmc2_1", "property": "band gap", "method": {"name": "HSE06, without phonons or spin–orbit coupling", "program": "our DFT code", "known_error": "In our tests on crystals other than halides to which it gave 4 to 6 eV, HSE06 missed 14 measured band gaps by 0.4 eV on average, nearly always too narrow, and 28 edges of absorption by as much, either way."}, "notes": ["Real 4f levels can lie within the gap, and absorb light below it.", "Coordinates of k are in the reciprocal axes of the conventional cell.", "The remaining notes are on the crystal's structure and ground state.", "Tm is calculated as trivalent, with its 4f electrons held in the core, so their moment and levels are left out. Its PAW file is pslibrary's, regenerated with an added f projector that was set by agreement with VASP.", "Tm's empty 4f level may really lie below the conduction band, and narrow the gap."], "values": {"band_gap_eV": 5.34, "gap_type": "indirect", "valence_top_at": "zone-boundary point k = (0, 1, 0)", "conduction_bottom_at": "Γ", "least_direct_gap_eV": 5.46, "least_direct_gap_at": "Γ"}, "structure": {"cell": {"a": 8.674, "b": 10.874, "c": 5.319}, "sites": [["Tm", "4a", 0, 0.1015, 0], ["Tm", "8b", 0.1929, 0.3951, 0.0493], ["Ga", "4a", 0, 0.3063, 0.5787], ["O", "4a", 0, 0.2839, 0.2379], ["O", "4a", 0, 0.462, 0.7271], ["O", "8b", 0.1596, 0.235, 0.7617], ["O", "8b", 0.1606, 0.0178, 0.275]], "relaxed_in": "r²SCAN", "starting_structure": "a calculated one from the Alexandria database"}, "ground_state": {"method": "r²SCAN", "program": "our DFT code", "energy_above_hull_meV_per_atom": 7, "band_gap_eV": 4.29, "magnetic_order_without_4f_moments": "none"}, "run_times": {"this_property": ["Our DFT code, HSE06 single point with band energies (20 atoms, 36 k-points, bands at 4 k-points): 4.5 min on 16 vCPUs (Intel Xeon)."]}}